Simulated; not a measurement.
{"series": "Binding of C₆H₅N₃, to give M(III) with 2 × benzotriazole, at a net charge of +3", "what_changes": "the element M", "about": "These values are gathered from the members' own records, and the series may have further members that aren't given here. A pair of members is compared in the methods that have both. The methods disagree on it if two put it in opposite orders, each by more than any stated margin, and it's otherwise too close to tell if one is within that margin. Signs are counted likewise. A percentage is null where the mean size is within the margin. Agreement between methods doesn't show that they're right.", "quantities": [{"quantity": "log₁₀ K of binding, with 12 outer waters", "methods_and_checks": ["Single points in def2-TZVPD and SMD water, with any CCSD(T) in a local approximation (DLPNO) and near its basis limit, on B3LYP-D4's structures and vibrations of the lowest forms that a learned potential proposed, at 25 °C. Any CCSD(T) has ωB97M-V's outer waters. All methods share their arrangements, which scatter by about 6 kJ/mol a solute, so small differences between members may be chance. Against 553 binding constants that were measured, or follow from measured constants, ωB97M-V's values with 12 outer waters were 2.5 powers of ten off on average (50% of their mean size), with a mean error of +1.8. The other methods' average misses were: PBE0-D3(BJ) 3.3, r²SCAN-D4 2.9, CCSD(T) 2.5 (on 131). Between like-charged cases that differ only in the ion or the ligand, the 2741 changes were off by 67% of their measured mean size, and 92% of the 1754 of a power of ten or more had the right sign. Within one oxidation state, the 2708 changes were off by 67% of their measured mean size, and 92% of the 1736 of a power of ten or more had the right sign. The check of ωB97M-V, whose marks were 2 powers of ten, 50% and 85%, was missed."], "members": [{"member": "Fe", "note": "[Fe(C₆H₅N₃)(H₂O)₅]³⁺ + C₆H₅N₃ ⇌ [Fe(C₆H₅N₃)₂(H₂O)₄]³⁺ + H₂O. Its record lists a doubt.", "ωB97M-V": 1.4, "PBE0-D3(BJ)": 1.3, "r²SCAN-D4": 0.7}, {"member": "Ga", "note": "[Ga(C₆H₅N₃)(H₂O)₅]³⁺ + C₆H₅N₃ ⇌ [Ga(C₆H₅N₃)₂(H₂O)₄]³⁺ + H₂O.", "ωB97M-V": 1.6, "PBE0-D3(BJ)": 1.4, "r²SCAN-D4": 0.6}, {"member": "Ru", "note": "[Ru(C₆H₅N₃)(H₂O)₅]³⁺ + C₆H₅N₃ ⇌ [Ru(C₆H₅N₃)₂(H₂O)₄]³⁺ + H₂O. Its record lists a doubt.", "ωB97M-V": 6.9, "PBE0-D3(BJ)": 7.6, "r²SCAN-D4": 8.4}, {"member": "In", "note": "[In(C₆H₅N₃)(H₂O)₅]³⁺ + C₆H₅N₃ ⇌ [In(C₆H₅N₃)₂(H₂O)₄]³⁺ + H₂O.", "ωB97M-V": 2.3, "PBE0-D3(BJ)": 1.8, "r²SCAN-D4": 1.1}], "agreement": {"margin": 0.5, "all methods": {"on_each_member's_sign": {"agree": 4, "disagree": 0}, "on_each_pair's_order": {"agree": 3, "disagree": 0, "too_close_to_tell": 3}}, "PBE0-D3(BJ) against ωB97M-V": {"on_each_member's_sign": {"agree": 4, "disagree": 0}, "on_each_pair's_order": {"agree": 3, "disagree": 0, "too_close_to_tell": 3}, "mean_difference": -0.025, "mean_absolute_difference_as_percent_of_the_mean_size": 12.3, "mean_absolute_difference_in_changes_between_members_as_percent_of_their_mean_size": 21.5}, "r²SCAN-D4 against ωB97M-V": {"on_each_member's_sign": {"agree": 4, "disagree": 0}, "on_each_pair's_order": {"agree": 3, "disagree": 0, "too_close_to_tell": 3}, "mean_difference": -0.35, "mean_absolute_difference_as_percent_of_the_mean_size": 36.1, "mean_absolute_difference_in_changes_between_members_as_percent_of_their_mean_size": 48.8}}}, {"quantity": "log₁₀ K of binding, with no outer waters", "methods_and_checks": ["Single points in def2-TZVPD and SMD water, with any CCSD(T) in a local approximation (DLPNO) and near its basis limit, on B3LYP-D4's structures and vibrations of the lowest forms that a learned potential proposed, at 25 °C. Each species' form was chosen by ωB97M-V, allowing for outer waters, and so needn't be its lowest without them, or in another method. Against 553 binding constants that were measured, or follow from measured constants, ωB97M-V's values with no outer waters were 9.3 powers of ten off on average (185% of their mean size), with a mean error of +9.3. The other methods' average misses were: PBE0-D3(BJ) 10.0, r²SCAN-D4 10.1, LC-ωPBE-D3(BJ) 10.4, CCSD(T) 9.1 (on 188). Between like-charged cases that differ only in the ion or the ligand, the 2741 changes were off by 121% of their measured mean size, and 93% of the 1754 of a power of ten or more had the right sign. Within one oxidation state, the 2708 changes were off by 120% of their measured mean size, and 93% of the 1736 of a power of ten or more had the right sign. The check of ωB97M-V, whose marks were 2 powers of ten, 50% and 85%, was missed."], "members": [{"member": "Fe", "note": "[Fe(C₆H₅N₃)(H₂O)₅]³⁺ + C₆H₅N₃ ⇌ [Fe(C₆H₅N₃)₂(H₂O)₄]³⁺ + H₂O. Its record lists a doubt.", "ωB97M-V": 1.9, "PBE0-D3(BJ)": 2.5, "r²SCAN-D4": 2.2, "LC-ωPBE-D3(BJ)": 3.3}, {"member": "Ga", "note": "[Ga(C₆H₅N₃)(H₂O)₅]³⁺ + C₆H₅N₃ ⇌ [Ga(C₆H₅N₃)₂(H₂O)₄]³⁺ + H₂O.", "ωB97M-V": 1.5, "PBE0-D3(BJ)": 1.8, "r²SCAN-D4": 1.3, "LC-ωPBE-D3(BJ)": 2.7}, {"member": "Ru", "note": "[Ru(C₆H₅N₃)(H₂O)₅]³⁺ + C₆H₅N₃ ⇌ [Ru(C₆H₅N₃)₂(H₂O)₄]³⁺ + H₂O. Its record lists a doubt.", "ωB97M-V": 7.0, "PBE0-D3(BJ)": 8.1, "r²SCAN-D4": 8.6, "LC-ωPBE-D3(BJ)": 8.1}, {"member": "In", "note": "[In(C₆H₅N₃)(H₂O)₅]³⁺ + C₆H₅N₃ ⇌ [In(C₆H₅N₃)₂(H₂O)₄]³⁺ + H₂O.", "ωB97M-V": 1.3, "PBE0-D3(BJ)": 1.7, "r²SCAN-D4": 0.9, "LC-ωPBE-D3(BJ)": 2.5}], "agreement": {"margin": 0.5, "all methods": {"on_each_member's_sign": {"agree": 4, "disagree": 0}, "on_each_pair's_order": {"agree": 4, "disagree": 0, "too_close_to_tell": 2}}, "PBE0-D3(BJ) against ωB97M-V": {"on_each_member's_sign": {"agree": 4, "disagree": 0}, "on_each_pair's_order": {"agree": 4, "disagree": 0, "too_close_to_tell": 2}, "mean_difference": 0.6, "mean_absolute_difference_as_percent_of_the_mean_size": 20.5, "mean_absolute_difference_in_changes_between_members_as_percent_of_their_mean_size": 14.9}, "r²SCAN-D4 against ωB97M-V": {"on_each_member's_sign": {"agree": 4, "disagree": 0}, "on_each_pair's_order": {"agree": 4, "disagree": 0, "too_close_to_tell": 2}, "mean_difference": 0.325, "mean_absolute_difference_as_percent_of_the_mean_size": 21.4, "mean_absolute_difference_in_changes_between_members_as_percent_of_their_mean_size": 37.1}, "LC-ωPBE-D3(BJ) against ωB97M-V": {"on_each_member's_sign": {"agree": 4, "disagree": 0}, "on_each_pair's_order": {"agree": 4, "disagree": 0, "too_close_to_tell": 2}, "mean_difference": 1.22, "mean_absolute_difference_as_percent_of_the_mean_size": 41.9, "mean_absolute_difference_in_changes_between_members_as_percent_of_their_mean_size": 5.1}}}, {"quantity": "the product's shortest bond from the centre to that ligand, in Å", "methods_and_checks": ["B3LYP-D4 in C-PCM water, with no outer waters. Each species' form was chosen by ωB97M-V, allowing for outer waters, and so needn't be its lowest without them, or in another method."], "members": [{"member": "Fe", "note": "In [Fe(C₆H₅N₃)₂(H₂O)₄]³⁺.", "B3LYP-D4": 2.069}, {"member": "Ga", "note": "In [Ga(C₆H₅N₃)₂(H₂O)₄]³⁺.", "B3LYP-D4": 2.022}, {"member": "Ru", "note": "In [Ru(C₆H₅N₃)₂(H₂O)₄]³⁺.", "B3LYP-D4": 2.01}, {"member": "In", "note": "In [In(C₆H₅N₃)₂(H₂O)₄]³⁺.", "B3LYP-D4": 2.211}]}]}